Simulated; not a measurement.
{"formula": "BaZnMoF7", "space_group": "P2_1/c", "property": "relaxed structure and formation energy", "method": {"name": "r²SCAN+U (U = 2.7 eV on Mo)", "program": "dft", "known_error": "On oxides and halides with a U in our tests, it missed measured formation enthalpies by 0.03 eV per atom and volumes by 1% on average. Its competing phases and elements may have used any of our builds. Put on one zero, their energies agreed within 0.13 meV per atom in nine of ten, but about one magnetic run in fifty ended in another state."}, "notes": ["A learned potential took the relaxation's first steps, and DFT finished it. No distortion of lower symmetry was looked for, except any that an order of spins or orbitals brings, so the crystal may be unstable against one.", "The hull is built from a list of measured and predicted phases of these elements, in the same method. Most of those were relaxed by a learned potential and then loosely by DFT, which in a few left the potential's cell as it was.", "The energies of the metals with a U, and of O₂, F₂ and Cl₂, each have a shift that is fitted to measured formation enthalpies.", "In our tests on fluorides of Cr and Co, the method favoured the metal's higher valence by about 0.2 eV per metal atom, which bears on the energy above the hull.", "A label such as F1 counts that element's sites, in the structure's order.", "The formation energy is relative to bcc Ba, hcp Zn, Mo's fitted energy and F₂'s fitted energy.", "Our list of phases has no other structure of this formula, so none was compared.", "The relaxed crystal is itself among the listed phases, one from the Materials Project.", "The gap in r²SCAN+U may be too narrow, but a U on Mo or W can also open a gap in a crystal that is really a metal.", "r²SCAN+U can choose the wrong magnetic order, or give one to a crystal that really has none."], "caution": "Some of these results are doubtful; see the notes after them.", "structure": {"cell": {"a": 5.665, "b": 10.07, "c": 9.752, "beta": 92.71}, "sites": [["Ba", "4e", 0.2383, 0.1768, 0.0049], ["Zn", "4e", 0.1883, 0.6062, 0.8081], ["Mo", "4e", 0.3053, 0.6099, 0.1829], ["F", "4e", 0.0084, 0.7111, 0.2455], ["F", "4e", 0.0995, 0.5409, 0.6282], ["F", "4e", 0.133, 0.0626, 0.6216], ["F", "4e", 0.2418, 0.7, 0.9915], ["F", "4e", 0.3712, 0.0484, 0.3805], ["F", "4e", 0.3971, 0.538, 0.3723], ["F", "4e", 0.477, 0.7169, 0.7461]], "relaxed_in": "r²SCAN+U (U = 2.7 eV on Mo)", "before_relaxation": {"source": "a calculated one from the Materials Project", "space_group": "P2_1/c", "cell": {"a": 5.785, "b": 10.25, "c": 9.911, "beta": 92.65}, "sites": [["Ba", "4e", 0.2357, 0.1766, 0.0029], ["Zn", "4e", 0.1915, 0.603, 0.8093], ["Mo", "4e", 0.3047, 0.6113, 0.1853], ["F", "4e", 0.0077, 0.7115, 0.2486], ["F", "4e", 0.105, 0.542, 0.627], ["F", "4e", 0.1308, 0.0599, 0.6241], ["F", "4e", 0.2382, 0.6988, 0.993], ["F", "4e", 0.3716, 0.0527, 0.3811], ["F", "4e", 0.3968, 0.5394, 0.3758], ["F", "4e", 0.4793, 0.7158, 0.7497]]}}, "values": {"formation_energy_eV_per_atom": -3.188, "energy_above_hull_meV_per_atom": 0, "band_gap_eV": 4.48, "gap_is_direct": false, "least_direct_gap_eV": 4.49, "density_g_per_cm3": 5.16, "volume_Å3_per_atom": 13.89, "magnetic_order": "antiferromagnetic", "kind_of_order_is_decided_in_this_method": false, "net_moment_μB_per_formula_unit": 0.0, "dimensions_of_bonding": 3, "is_polar": false, "nearest_neighbours_Å": {"Zn–F": 1.92, "Mo–F": 2.03, "Ba–F": 2.64}, "neighbours": {"Ba": "12 F at 2.64 to 3.19 Å [BaF₁₂ anticuboctahedron]", "Zn": "6 F at 1.92 to 2.18 Å [ZnF₆ octahedron, uneven bonds, angles 80 to 100°]", "Mo": "6 F at 2.03 to 2.09 Å [MoF₆ octahedron, angles 83 to 97°]", "F1, F4 and F7": "1 Mo at 2.08 to 2.09 Å, 1 Zn at 2.03 to 2.18 Å (Mo–F–Zn 97 to 127°) and 2 Ba at 2.88 to 3.19 Å", "F2": "1 Zn at 1.92 Å and 2 Ba at 2.64 Å", "F3 and F5": "1 Zn at 1.98 to 2.02 Å, 1 Mo at 2.06 to 2.07 Å (Zn–F–Mo 120 to 126°) and 1 Ba at 2.93 to 3.13 Å", "F6": "1 Mo at 2.03 Å and 2 Ba at 2.70 and 2.72 Å"}, "shortest_distances_of_other_pairs_Å": {"Zn–Mo": 3.19, "Ba–Zn": 3.79, "Ba–Mo": 3.89}, "lowest_mixture_of_other_formulas": [{"formula": "BaMoF5", "space_group": "P2_12_12_1", "share_of_atoms": 0.5, "formation_energy_eV_per_atom": -3.42, "structure_is_by_analogy": true}, {"formula": "Ba2Zn7F18", "space_group": "P-1", "share_of_atoms": 0.386, "formation_energy_eV_per_atom": -2.982, "structure_is_from": "the Materials Project"}, {"formula": "MoF3", "space_group": "R-3c", "share_of_atoms": 0.114, "formation_energy_eV_per_atom": -2.795, "structure_is_from": "the Materials Project"}], "energy_above_that_mixture_meV_per_atom": -8}, "notes_on_the_results": {"notes": ["The lowest orders that were compared lie within 1 meV per magnetic atom of each other, so in this method the crystal would order only below about 10 K, if at all, unless other pairs of spins couple more strongly.", "Through its 12 F, Ba shares faces with 1 Zn and 1 Mo, edges with 4 Ba, 2 Zn and 2 Mo, and corners with 2 Ba, 3 Zn and 3 Mo. Through its 6 F, Zn shares a face with 1 Ba, edges with 2 Ba and 1 Mo, and corners with 3 Ba and 3 Mo. Through its 6 F, Mo shares a face with 1 Ba, edges with 2 Ba and 1 Zn, and corners with 3 Ba and 3 Zn.", "The magnetic order is undecided, since the lowest states are too close to rank with confidence.", "The gap depends on the order: in r²SCAN+U and on the same k-points, another state, with a net moment of 1.5 μB per formula unit, has a gap that is 0.10 eV narrower.", "Occupations of the d shells' natural orbitals, out of 1 for each spin, with U = 2.7 eV on Mo: Mo, majority 0.99 × 2, 0.98, 0.23 × 2 and minority 0.20 × 2, 0.09 × 3.", "The band gap is indirect, from the zone-boundary point k = (0.5, 0, 0) to Γ. The least direct gap lies at Γ. Here k is in the reciprocal axes of the conventional cell."]}, "run_times": {"relaxation_and_ground_state": ["The learned potential PET-MAD, first guess at the structure, which DFT may not use (40 atoms): 16 s on 4 vCPUs (AMD EPYC).", "r²SCAN+U single point, 18 runs (spin-polarised): from 12 s (40 atoms, 16 k-points) to 96 s (40 atoms, 72 k-points) on 16 vCPUs (AMD EPYC), summing to 8.7 min.", "r²SCAN+U single point (40 atoms, 16 k-points, light settings): 26 s on 4 vCPUs (AMD EPYC).", "r²SCAN+U relaxation (40 atoms, 16 k-points, spin-polarised, 6 steps): 40 s on 16 vCPUs (AMD EPYC).", "r²SCAN+U single point with band energies, 2 runs (40 atoms, 72 k-points, spin-polarised): 92 s (bands at 10 k-points) and 2.8 min (bands at 74 k-points) on 16 vCPUs (AMD EPYC).", "Together these used 3.7 vCPU-hours."]}}